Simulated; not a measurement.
{"series": "AlN with 8 X on cation sites and 8 Si on cation sites, in a cell of 48 formula units, as a film at +1% strain", "what_changes": "the element X", "about": "These values are gathered from the members' own records, and the series may have further members that aren't given here. A pair of members is compared in the methods that have both. The methods disagree on it if two put it in opposite orders, each by more than any stated margin, and it's otherwise too close to tell if one is within that margin. Signs are counted likewise. A percentage is null where the mean size is within the margin. Agreement between methods doesn't show that they're right.", "quantities": [{"quantity": "the wurtzite phase's gap, in eV", "methods_and_checks": ["DFT, from structures that the learned potential PET-MAD proposed. Each semilocal functional has its own relaxations, and any other method is a single point on those of r²SCAN+rVV10. A film is a bulk cell, strained from its own composition's stress-free wurtzite phase. The gap counts a defect's level. The nearest checks against measurements follow. The HSE06 gap, against AlScN, AlBN, AlYN and ZnMgO films: 12% off on 13 values (mark 10%); the changes are 39% off; 7 of 8 go the right way. This missed our marks."], "members": [{"member": "Mg", "r²SCAN+rVV10": 3.42, "r²SCAN": 3.42, "PBEsol": 2.77, "LDA": 3.01, "HSE06": 4.22}, {"member": "Ca", "r²SCAN+rVV10": 2.83, "r²SCAN": 2.83, "PBEsol": 2.28, "LDA": 2.48, "HSE06": 3.59}, {"member": "Zn", "r²SCAN+rVV10": 3.05, "r²SCAN": 3.06, "PBEsol": 2.48, "LDA": 2.72, "HSE06": 3.92}], "agreement": {"margin": 0.03, "all methods": {"on_each_member's_sign": {"agree": 3, "disagree": 0}, "on_each_pair's_order": {"agree": 3, "disagree": 0}}, "r²SCAN against r²SCAN+rVV10": {"on_each_member's_sign": {"agree": 3, "disagree": 0}, "on_each_pair's_order": {"agree": 3, "disagree": 0}, "mean_difference": 0.00333, "mean_absolute_difference_as_percent_of_the_mean_size": 0.1, "mean_absolute_difference_in_changes_between_members_as_percent_of_their_mean_size": 1.7}, "PBEsol against r²SCAN+rVV10": {"on_each_member's_sign": {"agree": 3, "disagree": 0}, "on_each_pair's_order": {"agree": 3, "disagree": 0}, "mean_difference": -0.59, "mean_absolute_difference_as_percent_of_the_mean_size": 19.0, "mean_absolute_difference_in_changes_between_members_as_percent_of_their_mean_size": 16.9}, "LDA against r²SCAN+rVV10": {"on_each_member's_sign": {"agree": 3, "disagree": 0}, "on_each_pair's_order": {"agree": 3, "disagree": 0}, "mean_difference": -0.363, "mean_absolute_difference_as_percent_of_the_mean_size": 11.7, "mean_absolute_difference_in_changes_between_members_as_percent_of_their_mean_size": 13.6}, "HSE06 against r²SCAN+rVV10": {"on_each_member's_sign": {"agree": 3, "disagree": 0}, "on_each_pair's_order": {"agree": 3, "disagree": 0}, "mean_difference": 0.81, "mean_absolute_difference_as_percent_of_the_mean_size": 26.1, "mean_absolute_difference_in_changes_between_members_as_percent_of_their_mean_size": 18.6}}}, {"quantity": "the barrier to uniform reversal by the layered hexagonal structure, in meV per formula unit", "methods_and_checks": ["DFT, from structures that the learned potential PET-MAD proposed. Each semilocal functional has its own relaxations, and any other method is a single point on those of r²SCAN+rVV10. A film is a bulk cell, strained from its own composition's stress-free wurtzite phase. A barrier is its top over the starting state, so it leaves out the larger climb from any lower structure on the way. Barriers have no measured values. The nearest checks against measurements follow, for r²SCAN+rVV10. The steepest slope of a uniform reversal's energy against its polarisation, in stress-free cells, against alloy films' coercive fields: 4.0 times as large on 9 values (mark 50%). This missed our marks. In clamped AlScN it's 6 times. Films switch by nuclei and moving walls. That slope's relative changes, against those of coercive fields: the changes are 39% off; 12 of 14 go the right way. This met our marks."], "members": [{"member": "Mg", "r²SCAN+rVV10": 364.6, "r²SCAN": 371.5, "PBEsol": 327.4, "LDA": 329.7, "HSE06": 364.0}, {"member": "Ca", "r²SCAN+rVV10": 425.3, "r²SCAN": 429.2, "PBEsol": 377.4, "LDA": 380.9, "HSE06": 425.6}, {"member": "Zn", "r²SCAN+rVV10": 445.1, "r²SCAN": 449.5, "PBEsol": 405.4, "LDA": 415.8, "HSE06": 446.5}], "agreement": {"margin": 2.0, "all methods": {"on_each_member's_sign": {"agree": 3, "disagree": 0}, "on_each_pair's_order": {"agree": 3, "disagree": 0}}, "r²SCAN against r²SCAN+rVV10": {"on_each_member's_sign": {"agree": 3, "disagree": 0}, "on_each_pair's_order": {"agree": 3, "disagree": 0}, "mean_difference": 5.07, "mean_absolute_difference_as_percent_of_the_mean_size": 1.2, "mean_absolute_difference_in_changes_between_members_as_percent_of_their_mean_size": 3.7}, "PBEsol against r²SCAN+rVV10": {"on_each_member's_sign": {"agree": 3, "disagree": 0}, "on_each_pair's_order": {"agree": 3, "disagree": 0}, "mean_difference": -41.6, "mean_absolute_difference_as_percent_of_the_mean_size": 10.1, "mean_absolute_difference_in_changes_between_members_as_percent_of_their_mean_size": 13.3}, "LDA against r²SCAN+rVV10": {"on_each_member's_sign": {"agree": 3, "disagree": 0}, "on_each_pair's_order": {"agree": 3, "disagree": 0}, "mean_difference": -36.2, "mean_absolute_difference_as_percent_of_the_mean_size": 8.8, "mean_absolute_difference_in_changes_between_members_as_percent_of_their_mean_size": 18.8}, "HSE06 against r²SCAN+rVV10": {"on_each_member's_sign": {"agree": 3, "disagree": 0}, "on_each_pair's_order": {"agree": 3, "disagree": 0}, "mean_difference": 0.367, "mean_absolute_difference_as_percent_of_the_mean_size": 0.2, "mean_absolute_difference_in_changes_between_members_as_percent_of_their_mean_size": 2.5}}}, {"quantity": "the barrier on the lowest free path found, in meV per formula unit", "methods_and_checks": ["DFT, from structures that the learned potential PET-MAD proposed. Each semilocal functional has its own relaxations, and any other method is a single point on those of r²SCAN+rVV10. A film is a bulk cell, strained from its own composition's stress-free wurtzite phase. A barrier is its top over the starting state, so it leaves out the larger climb from any lower structure on the way. On a free path the rows of atoms needn't reverse in step, so its barrier depends on the cell's size. The main method is r²SCAN+rVV10. The other methods have only the saddle that is highest in the main one. Barriers have no measured values. The nearest checks against measurements follow, for r²SCAN+rVV10. The steepest slope of a uniform reversal's energy against its polarisation, in stress-free cells, against alloy films' coercive fields: 4.0 times as large on 9 values (mark 50%). This missed our marks. In clamped AlScN it's 6 times. Films switch by nuclei and moving walls. That slope's relative changes, against those of coercive fields: the changes are 39% off; 12 of 14 go the right way. This met our marks."]}, {"quantity": "the polarisation that reverses by the layered hexagonal structure, in μC/cm²", "methods_and_checks": ["DFT, from structures that the learned potential PET-MAD proposed. Each semilocal functional has its own relaxations, and any other method is a single point on those of r²SCAN+rVV10. A film is a bulk cell, strained from its own composition's stress-free wurtzite phase. The nearest checks against measurements follow, for r²SCAN+rVV10. The polarisation, against the remanent one of AlScN, AlBN, AlYN, AlGdN, GaScN and ZnMgO films: 7% off on 15 values (mark 10%); the changes are 37% off; 6 of 6 go the right way. This met our marks."], "members": [{"member": "Mg", "r²SCAN+rVV10": 129.7, "r²SCAN": 129.6, "PBEsol": 128.5, "LDA": 130.5}, {"member": "Ca", "r²SCAN+rVV10": 123.1, "r²SCAN": 122.8, "PBEsol": 122.1, "LDA": 123.8}, {"member": "Zn", "r²SCAN+rVV10": 133.8, "r²SCAN": 133.5, "PBEsol": 132.8, "LDA": 135.1}], "agreement": {"margin": 0.3, "all methods": {"on_each_member's_sign": {"agree": 3, "disagree": 0}, "on_each_pair's_order": {"agree": 3, "disagree": 0}}, "r²SCAN against r²SCAN+rVV10": {"on_each_member's_sign": {"agree": 3, "disagree": 0}, "on_each_pair's_order": {"agree": 3, "disagree": 0}, "mean_difference": -0.233, "mean_absolute_difference_as_percent_of_the_mean_size": 0.2, "mean_absolute_difference_in_changes_between_members_as_percent_of_their_mean_size": 1.9}, "PBEsol against r²SCAN+rVV10": {"on_each_member's_sign": {"agree": 3, "disagree": 0}, "on_each_pair's_order": {"agree": 3, "disagree": 0}, "mean_difference": -1.07, "mean_absolute_difference_as_percent_of_the_mean_size": 0.8, "mean_absolute_difference_in_changes_between_members_as_percent_of_their_mean_size": 1.9}, "LDA against r²SCAN+rVV10": {"on_each_member's_sign": {"agree": 3, "disagree": 0}, "on_each_pair's_order": {"agree": 3, "disagree": 0}, "mean_difference": 0.933, "mean_absolute_difference_as_percent_of_the_mean_size": 0.7, "mean_absolute_difference_in_changes_between_members_as_percent_of_their_mean_size": 5.6}}}]}